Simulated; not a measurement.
{"formula": "Ti6CN", "space_group": "P-31c", "property": "plasma frequency and Fermi velocity", "method": {"name": "r²SCAN", "program": "The DFT code and BoltzTraP2 26.3.1", "known_error": "In our tests on 28 metals, its plasma frequencies missed the measured ones by 13% in the median and were mostly too high, most of all in the magnets Fe and FeSn, at 1.7 and 2.6 times the measured."}, "notes": ["BoltzTraP2 interpolated the bands from 832 irreducible k-points. The sums over the Fermi surface are at 300 K, without spin–orbit coupling. The plasma frequency is Drude's, unscreened. All electrons are taken to have one mean free path λ, which isn't calculated. Correlations that make electrons heavier are left out."], "values": {"plasma_frequency_eV": 1.76, "rms_fermi_velocity_1e5_m_per_s": 1.45, "resistivity_times_mean_free_path_1e-16_ohm_m2": 25.1, "lowest_plasma_frequency_eV": 1.65, "highest_plasma_frequency_eV": 1.81, "resistivity_times_mean_free_path_along_best_axis_1e-16_ohm_m2": 23.2, "resistivity_times_mean_free_path_along_worst_axis_1e-16_ohm_m2": 30.0}, "structure": {"cell": {"a": 5.178, "c": 9.72}, "sites": [["Ti", "12i", 0.0103, 0.3317, 0.1235], ["C", "2c", "1/3", "2/3", 0.25], ["N", "2b", 0, 0, 0]], "relaxed_in": "r²SCAN", "starting_structure": "a calculated one from the Alexandria database"}, "ground_state": {"method": "r²SCAN", "program": "dft", "energy_above_hull_meV_per_atom": 58, "magnetic_order": "none"}, "notes_on_the_results": {"notes": ["The plasma frequency is 1.81 eV in the ab plane and 1.65 along c, with a root mean square of 1.76.", "The resistivity times λ is 23.2 × 10⁻¹⁶ Ω m² in the ab plane and 30.0 along c, with a harmonic mean of 25.1."]}, "run_times": {"this_property": ["r²SCAN single point with band energies, 7 runs (16 atoms, 256 k-points): from 9 s (bands at 50 k-points) to 31 s (bands at 832 k-points) on 16 vCPUs (AMD EPYC), summing to 2.3 min.", "BoltzTraP2, band interpolation and Boltzmann transport, 4 runs (16 atoms, 10 bands): from 4 s (50 irreducible k-points) to 7 s (832 irreducible k-points) on 4 vCPUs (AMD EPYC), summing to 20 s.", "Together these used 38 vCPU-minutes."]}}